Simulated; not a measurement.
{"formula": "Li2Ca", "space_group": "P6_3/mmc", "property": "electric field gradients and quadrupole couplings", "method": {"name": "r²SCAN", "program": "dft", "known_error": "In our tests on 74 crystals, 83 quadrupole couplings of various elements lay typically 10% from the measured ones, and within 25% four times in five, though small ones can be far off."}, "notes": ["The gradients are for atoms at rest. Vzz is the tensor's principal value of largest size. A coupling is the size of eQVzz/h, for the isotope's tabulated quadrupole moment Q (Stone, IAEA, INDC(NDS)-0833, 2021). A site's number counts its element's sites in the structure's order."], "caution": "Some of these results are doubtful; see the notes after them.", "values": {"sites": {"Li1": {"Vzz_1e21_V_per_m2": 0.0}, "Li2": {"Vzz_1e21_V_per_m2": 0.0}, "Ca": {"Vzz_1e21_V_per_m2": 0.08, "asymmetry": 0.0, "isotope": "43Ca", "quadrupole_coupling_size_MHz": 0.076, "highest_NQR_line_MHz": 0.016}}}, "structure": {"cell": {"a": 6.232, "c": 10.138}, "sites": [["Li", "2a", 0, 0, 0], ["Li", "6h", 0.1678, 0.3356, 0.25], ["Ca", "4f", "1/3", "2/3", 0.5625]], "relaxed_in": "r²SCAN", "starting_structure": "a calculated one from the Materials Project"}, "ground_state": {"method": "r²SCAN", "program": "dft", "energy_above_hull_meV_per_atom": 0, "magnetic_order": "none"}, "notes_on_the_results": {"notes": ["At Li1 and Li2, Vzz is under 0.005 in size, and is counted as zero.", "At Ca, a coarser mesh of k-points may change the gradient by up to a quarter, or by 0.04 × 10²¹ V/m² where it is small."]}, "run_times": {"this_property": ["r²SCAN single point with electric field gradients (12 atoms, 700 k-points): 5 s on 16 vCPUs (AMD EPYC).", "r²SCAN single point with electric field gradients (12 atoms, 320 k-points): 9 s on 4 vCPUs (AMD EPYC).", "Together these used 1.9 vCPU-minutes."]}}